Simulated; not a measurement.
{"material": "amorphous Bi₅₇Ta₂₁Hf₁₃Zn₉ oxide", "family": "optical oxide films and glasses", "design": {"base": "Bi", "second": "Ta", "second_percent": 21, "third": "Zn", "third_percent": 9, "fourth": "Hf", "fourth_percent": 13}, "nominal_atomic_percent": {"Bi": 20.88, "Hf": 4.76, "O": 63.37, "Ta": 7.69, "Zn": 3.3}, "method": "One cell of this glass, which learned potentials quenched from the melt and DFT then relaxed. One cell's values scatter about the glass's. Springs kept the hot anions from pairing. So fast a quench leaves more disorder than a real glass has, and the composition may really crystallise or unmix. VASP then calculated the cells in r²SCAN+rVV10 at one k-point, without spin. A cell counts as relaxed if no force is over 0.15 eV/Å. A learned potential proposes how the ions follow a strain or a field, and directions in which it slides are pinned. That can leave one cell's modulus a fifth too high. The moduli are Voigt's averages, an upper bound. Neighbours are counted within 1.32 times the cation's usual distance to its three nearest anions, and their means are over the cations. The mean bond length averages each kind of bond's median. The formation energy is from the elements' crystals and molecules, whose runs had their own cutoff and k-meshes, with no correction. The electrons' responses are plain r²SCAN's. ε∞ and the Born charges are from our DFT code, by perturbation theory on a 3×3×3 mesh, and the ions' part of κ from its r²SCAN+rVV10 forces at one k-point. For the charges and the ions' part, our DFT code first relaxed each cell's atoms and volume again, in r²SCAN+rVV10. ε∞, the other values and any relaxed structure shown are of the cells as VASP had relaxed them. The spectrum is VASP's, of independent electrons on a 2×2×2 mesh, with the empty bands raised by HSE06's shift. Tauc's line is fitted where α is 30,000 to 200,000 per cm, and no gap is given where it ends well below the cells' lowest transitions. The index is at 633 nm, from our DFT code's ε∞, with that spectrum's dispersion.", "check_against_measurements": {"summary": "Against measurements on dense films and bulk glasses of oxides and oxynitrides, this method's mean error, and its root-mean-square error in a change, were: density 1% low and 5% (45 cases); Young's modulus 18% low and 21% (29 cases); index 1% high and 3% (34 cases); dielectric constant κ 3% low and 37% (76 cases); Tauc gap 13% low and 23% (31 cases, and 1 with no value). Over amorphous materials of all sorts, they were 1% high and 2% for 50 bond lengths, and 1% high and 13% for 53 coordination numbers. No formation energy or thermal conductivity was compared. Those cases had ε∞, the Born charges and the forces from VASP, so the index and κ with our DFT code's haven't been compared with measurements.", "properties": {"density": {"bar": "met", "least_change_taken_as_resolved": "12%"}, "Young's modulus": {"bar": "missed, with an error in a change of 21% (23% among films), against a bar of 11% and 64% for predicting no change", "least_change_taken_as_resolved": "26%"}, "refractive index": {"bar": "missed, with an error in a change of 4.1% among films, against a bar of 3.5% and 19% for predicting no change", "least_change_taken_as_resolved": "7%"}, "dielectric constant κ": {"bar": "missed, with an error in a change of 37% (45% among films), against a bar of 15% and 90% for predicting no change", "least_change_taken_as_resolved": "57%"}, "Tauc gap": {"bar": "missed, with an error in a change of 23%, against a bar of 9% and 39% for predicting no change", "least_change_taken_as_resolved": "26%"}, "mean bond length": {"bar": "missed, with an error in a change of 2.7% among films, against a bar of 2% and 22% for predicting no change", "least_change_taken_as_resolved": "4%"}, "mean coordination number": {"bar": "missed, with an error in a change of 13% (15% among films), against a bar of 10% and 69% for predicting no change", "least_change_taken_as_resolved": "17%"}}}, "atoms_in_the_cell": {"Bi": 20, "Hf": 5, "O": 63, "Ta": 8, "Zn": 3}, "density_g_per_cm3": 8.586, "youngs_modulus_gpa": 73.231, "mean_coordination": 5.361, "mean_bond_length_angstrom": 2.166, "formation_energy_ev_per_atom": -2.207, "static_dielectric_constant": 26.35, "refractive_index": 2.318, "tauc_gap_ev": 3.618, "bulk_modulus_gpa": 62.54, "shear_modulus_gpa": 28.061, "electronic_dielectric_constant": 5.063, "hse06_gap_between_levels_at_gamma_ev": 3.718, "failures": [], "structure_from_the_learned_potential": {"cubic_cell_side_angstrom": 11.575, "positions_angstrom": {"Bi": [[3.658, 10.074, 5.31], [4.842, 3.195, 1.503], [1.614, 8.199, 2.645], [3.198, 2.194, 8.898], [6.645, 0.629, 4.188], [9.65, 2.546, 4.627], [7.954, 0.557, 7.644], [7.58, 5.661, 7.209], [7.233, 5.372, 2.787], [1.528, 1.074, 1.74], [0.974, 4.333, 10.857], [7.184, 8.602, 5.37], [10.266, 9.58, 3.984], [10.372, 2.968, 8.265], [8.873, 2.515, 0.824], [2.11, 4.757, 3.507], [7.614, 9.232, 1.52], [1.462, 5.656, 7.505], [4.158, 8.209, 8.524], [9.508, 6.033, 10.456]], "Hf": [[6.314, 3.048, 9.438], [10.426, 6.142, 1.921], [2.789, 10.031, 0.153], [6.188, 0.197, 11.061], [4.391, 3.402, 5.918]], "O": [[2.599, 2.844, 4.64], [10.857, 7.076, 6.661], [8.623, 1.954, 2.912], [7.427, 1.901, 10.77], [2.96, 6.876, 3.926], [0.036, 1.725, 4.291], [7.706, 2.74, 8.036], [2.619, 9.406, 9.853], [5.638, 9.603, 2.774], [9.584, 4.594, 6.299], [0.293, 9.558, 6.813], [8.872, 9.881, 8.237], [6.825, 5.034, 9.64], [5.296, 1.203, 1.179], [5.737, 2.313, 5.008], [3.188, 10.028, 7.367], [10.683, 11.195, 11.136], [8.203, 9.605, 3.628], [9.938, 0.949, 8.048], [2.681, 2.817, 1.489], [5.008, 3.945, 11.07], [0.903, 9.254, 0.668], [4.843, 3.367, 7.996], [4.149, 6.515, 10.092], [2.2, 7.579, 8.02], [10.525, 7.456, 3.753], [0.91, 6.328, 2.046], [2.203, 4.248, 9.068], [11.402, 9.126, 9.285], [8.466, 6.673, 1.77], [4.487, 7.896, 6.213], [6.643, 10.329, 9.618], [6.689, 7.511, 10.522], [10.363, 4.536, 0.69], [1.26, 0.086, 8.606], [5.796, 5.195, 6.058], [0.439, 2.557, 6.96], [5.61, 6.195, 1.276], [9.769, 4.904, 3.513], [3.204, 5.228, 6.27], [4.312, 4.624, 4.032], [2.841, 11.083, 2.197], [1.976, 11.518, 5.295], [9.947, 9.466, 1.675], [8.881, 8.978, 10.808], [9.34, 9.176, 5.918], [9.25, 7.393, 8.701], [5.16, 1.337, 9.658], [11.302, 5.392, 9.536], [8.343, 0.815, 5.505], [7.532, 11.206, 0.868], [0.506, 5.265, 5.002], [3.269, 8.348, 1.385], [5.822, 7.112, 3.924], [1.944, 0.33, 11.383], [8.284, 6.684, 5.375], [4.73, 10.431, 0.029], [11.557, 2.573, 10.152], [7.382, 3.934, 1.154], [10.673, 7.244, 0.131], [6.87, 7.847, 7.747], [3.13, 1.936, 6.806], [5.555, 10.956, 5.616]], "Ta": [[1.461, 9.878, 8.308], [10.673, 9.402, 11.494], [7.639, 8.774, 9.33], [5.641, 5.915, 10.915], [10.315, 5.946, 5.178], [10.294, 8.705, 7.592], [1.464, 1.692, 5.613], [4.475, 6.357, 5.106]], "Zn": [[4.911, 7.842, 2.256], [0.335, 0.68, 10.19], [4.779, 11.067, 1.978]]}}, "structure_relaxed_by_dft": {"cubic_cell_side_angstrom": 11.431, "positions_angstrom": {"Bi": [[3.878, 9.917, 5.115], [5.178, 3.106, 1.714], [1.48, 8.095, 2.673], [2.99, 2.183, 8.901], [6.782, 0.557, 4.221], [9.768, 2.525, 4.409], [7.877, 0.511, 7.707], [7.557, 5.318, 7.092], [7.29, 5.44, 3.281], [1.279, 1.062, 1.544], [0.993, 4.394, 10.873], [7.074, 8.501, 5.315], [10.015, 10.122, 3.701], [10.221, 3.004, 8.039], [8.718, 1.51, 0.903], [2.019, 4.242, 3.219], [7.621, 9.004, 1.427], [1.438, 5.62, 7.494], [4.112, 8.177, 8.414], [9.405, 5.862, 10.257]], "Hf": [[6.223, 3.047, 9.361], [10.303, 6.161, 1.867], [2.722, 9.901, 0.188], [5.939, 0.162, 10.908], [4.372, 3.354, 5.837]], "O": [[2.915, 2.604, 4.403], [10.645, 6.887, 6.672], [9.497, 0.702, 2.993], [7.336, 1.744, 10.516], [2.96, 7.032, 3.936], [0.476, 2.44, 3.743], [7.815, 3.094, 8.015], [2.587, 9.339, 9.702], [5.151, 9.511, 3.184], [9.383, 4.349, 6.016], [0.294, 9.451, 6.722], [8.71, 9.903, 8.097], [6.566, 5.086, 9.348], [5.013, 1.116, 1.134], [5.717, 2.169, 5.103], [3.215, 10.05, 7.272], [10.454, 11.225, 11.202], [7.953, 9.702, 3.571], [9.765, 1.018, 8.5], [2.406, 2.887, 1.448], [5.304, 3.897, 11.103], [0.796, 9.187, 0.635], [4.817, 3.144, 7.864], [3.972, 6.528, 10.048], [2.137, 7.61, 7.823], [10.621, 7.241, 3.707], [0.921, 6.222, 1.883], [2.312, 4.285, 9.053], [11.22, 9.21, 9.244], [8.304, 6.743, 1.937], [4.526, 7.974, 6.025], [6.407, 10.239, 9.406], [6.631, 7.478, 10.452], [10.318, 4.631, 0.536], [1.202, 0.247, 8.362], [5.837, 5.014, 5.869], [11.126, 2.033, 6.193], [5.495, 6.154, 1.258], [9.727, 4.799, 3.363], [3.32, 5.271, 6.334], [4.251, 4.638, 3.93], [2.626, 10.94, 2.111], [1.681, 11.402, 5.019], [9.756, 9.331, 1.668], [8.628, 9.129, 10.776], [9.228, 9.03, 5.788], [9.133, 7.496, 8.707], [4.967, 1.374, 9.668], [11.27, 5.469, 9.367], [8.431, 0.786, 5.606], [7.449, 11.204, 0.9], [0.554, 5.01, 5.088], [3.132, 8.215, 1.352], [5.827, 6.988, 3.865], [1.906, 0.328, 11.066], [8.22, 6.468, 5.039], [4.723, 10.12, 0.185], [0.108, 2.655, 9.972], [7.305, 2.726, 2.066], [10.358, 7.284, 0.061], [6.751, 7.818, 7.64], [2.641, 2.308, 6.767], [5.82, 10.689, 5.697]], "Ta": [[1.524, 9.887, 8.131], [10.562, 9.351, 11.137], [7.484, 8.693, 9.173], [5.504, 5.925, 10.802], [10.328, 5.873, 5.033], [10.132, 8.637, 7.386], [1.437, 1.708, 5.357], [4.3, 6.289, 5.007]], "Zn": [[4.766, 7.737, 2.254], [0.096, 0.72, 9.912], [4.598, 10.943, 2.097]]}}, "run_times": ["r²SCAN response to a field in our DFT code, 8 runs (96 to 104 atoms): 37 to 59 s each on one H100.", "r²SCAN+rVV10 relaxation in our DFT code, 4 runs (96 to 104 atoms): 86 to 168 s each on 8 vCPUs (AMD EPYC, Intel Xeon).", "r²SCAN+rVV10 force constants in our DFT code, along moves proposed by the learned potential PET-MAD-S 1.6, 4 runs (96 to 104 atoms): 199 to 1,190 s each on 8 vCPUs (AMD EPYC, Intel Xeon)."]}